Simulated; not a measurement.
{"formula": "FeSn2F11", "space_group": "Ibam", "property": "band gap", "method": {"name": "HSE06, without phonons or spin–orbit coupling, but for the values that name the coupling", "program": "dft", "known_error": "In our tests on 44 magnetic insulators of 3d metals, HSE06 missed the measured gap, mostly an edge of absorption, by 0.7 eV on average, and was usually too wide."}, "notes": ["HSE06's band edges were sought on its k-mesh, at points where the ground state's bands lie at or near their edges, and where its own levels pointed to a narrower gap. So a place that symmetry doesn't fix is usually taken from those bands, and is only rough.", "Excitations within a partly filled d shell can absorb light far below this gap.", "That is with the moments along c, and is only an estimate, since a magnet's band edges may be other states in the two methods.", "Coordinates of k are in the reciprocal axes of the conventional cell.", "The remaining notes are on the crystal's structure and ground state.", "r²SCAN+U can choose the wrong magnetic order, or give one to a crystal that really has none."], "structure": {"cell": {"a": 7.634, "b": 9.463, "c": 10.013}, "sites": [["Fe", "4a", 0, 0, 0.25], ["Sn", "8j", 0.1278, 0.3105, 0], ["F", "4d", 0.5, 0, 0], ["F", "8j", 0.136, 0.7133, 0], ["F", "16k", 0.0819, 0.143, 0.1303], ["F", "16k", 0.2366, 0.4026, 0.1539]], "relaxed_in": "r²SCAN+U (U = 2.5 eV on Fe)", "starting_structure": "a calculated one from the Alexandria database"}, "values": {"band_gap_eV": 4.66, "gap_type": "indirect, but nearly direct", "valence_top_at": "near k = (0.74, 0, 0)", "conduction_bottom_at": "Γ", "least_direct_gap_eV": 4.67, "least_direct_gap_at": "near k = (0.74, 0, 0)", "band_gap_with_spin_orbit_eV": 4.65, "sizes_of_the_largest_moments_within_atomic_spheres_μB": {"Fe": 4.13}}, "ground_state": {"method": "r²SCAN+U", "program": "dft", "energy_above_hull_meV_per_atom": 99, "band_gap_eV": 3.13, "band_gap_with_spin_orbit_eV": 3.12, "magnetic_order": "antiferromagnetic"}, "notes_on_the_results": {"notes": ["The gap with spin–orbit coupling is HSE06's, less the 0.01 eV that the coupling takes from the gap in r²SCAN+U on this structure."]}, "run_times": {"this_property": ["HSE06 single point with band energies (28 atoms, 16 k-points, bands at 4 k-points, spin-polarised): 75 s on 16 vCPUs (AMD EPYC)."]}}